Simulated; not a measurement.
{"formula": "Cs2AgI3", "space_group": "Pnma", "property": "electric field gradients and quadrupole couplings", "method": {"name": "r²SCAN+rVV10", "program": "dft", "known_error": "In our tests on 74 crystals, 83 quadrupole couplings of various elements lay typically 10% from the measured ones, and within 25% four times in five, though small ones can be far off."}, "notes": ["The gradients are for atoms at rest. Vzz is the tensor's principal value of largest size. A coupling is the size of eQVzz/h, for the isotope's tabulated quadrupole moment Q (Stone, IAEA, INDC(NDS)-0833, 2021). A site's number counts its element's sites in the structure's order.", "Spin–orbit coupling is left out, which can move the gradients at and beside I. In our tests it moved some heavy elements' by next to nothing, and Bi's in Bi₂Se₃ by over half.", "The remaining notes are on the crystal's structure and ground state.", "r²SCAN+rVV10 puts Cu's and Ag's filled d levels too high, so such a compound's gap is typically 1 to 2 eV too narrow, and can close.", "With spin–orbit coupling a gap in r²SCAN+rVV10 is usually too narrow, so it needn't be nearer the real one than the gap without."], "caution": "Some of these results are doubtful; see the notes after them.", "structure": {"cell": {"a": 14.504, "b": 4.909, "c": 15.224}, "sites": [["Cs", "4c", 0.0151, 0.25, 0.1773], ["Cs", "4c", 0.1783, 0.25, 0.5185], ["Ag", "4c", 0.2565, 0.25, 0.8082], ["I", "4c", 0.1314, 0.25, 0.9517], ["I", "4c", 0.2771, 0.25, 0.2132], ["I", "4c", 0.4435, 0.25, 0.8645]], "relaxed_in": "r²SCAN+rVV10", "starting_structure": "a measured one from the Crystallography Open Database"}, "values": {"sites": {"Cs1": {"Vzz_1e21_V_per_m2": 4.5, "asymmetry": 0.87, "isotope": "133Cs", "quadrupole_coupling_size_MHz": 0.373, "highest_NQR_line_MHz": 0.074}, "Cs2": {"Vzz_1e21_V_per_m2": -1.31, "asymmetry": 0.48, "isotope": "133Cs", "quadrupole_coupling_size_MHz": 0.109, "highest_NQR_line_MHz": 0.023}, "Ag": {"Vzz_1e21_V_per_m2": -2.3, "asymmetry": 0.74}, "I1": {"Vzz_1e21_V_per_m2": 20.3, "asymmetry": 0.16, "Vzz_axis": "towards a neighbouring Ag", "isotope": "127I", "quadrupole_coupling_size_MHz": 338, "highest_NQR_line_MHz": 101}, "I2": {"Vzz_1e21_V_per_m2": 24.0, "asymmetry": 0.71, "Vzz_axis": "along b", "isotope": "127I", "quadrupole_coupling_size_MHz": 400, "highest_NQR_line_MHz": 111}, "I3": {"Vzz_1e21_V_per_m2": 20.9, "asymmetry": 0.26, "Vzz_axis": "towards a neighbouring Ag", "isotope": "127I", "quadrupole_coupling_size_MHz": 348, "highest_NQR_line_MHz": 103}}}, "ground_state": {"method": "r²SCAN+rVV10", "program": "dft", "energy_above_hull_meV_per_atom": 0, "magnetic_order": "none"}, "notes_on_the_results": {"notes": ["By Löwdin's projections, I1's p orbital along the axis of Vzz holds 1.75 electrons, and the two across it 1.82 each on average; I2's p orbital along the axis of Vzz holds 1.74 electrons, and the two across it 1.83 each on average; I3's p orbital along the axis of Vzz holds 1.74 electrons, and the two across it 1.82 each on average. These counts move charge from anions to cations, so they compare only between sites with like neighbours, and to about 0.03 electron. In our tests an imbalance of under 0.2 electron followed the gradient poorly.", "Where the asymmetry is near 1, Vzz's sign and axis say little.", "The remaining notes are on the crystal's structure and ground state.", "The ground state's band edges weren't searched for again with spin–orbit coupling, so its gap with that may be too wide."]}, "run_times": {"this_property": ["r²SCAN+rVV10 single point with electric field gradients (24 atoms, 40 k-points): 32 s on 16 vCPUs (AMD EPYC).", "r²SCAN+rVV10 single point (24 atoms, 40 k-points): 57 s on 16 vCPUs (AMD EPYC).", "Together these used 24 vCPU-minutes."]}}